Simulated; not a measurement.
{"formula": "Li3Pa3Se8", "space_group": "R-3m", "property": "relaxed structure and formation energy", "method": {"name": "r²SCAN+rVV10", "program": "dft", "known_error": "On compounds of Pa to Cm in our tests, with or without rVV10, it missed over 50 measured formation enthalpies by 0.07 to 0.08 eV per atom and 147 volumes by 2.2% on average. Its competing phases and elements may have used any of our builds. Put on one zero, their energies agreed within 0.13 meV per atom in nine of ten, but about one magnetic run in fifty ended in another state."}, "notes": ["A learned potential took the relaxation's first steps, and DFT finished it. No distortion of lower symmetry was looked for, except any that an order of spins or orbitals brings, so the crystal may be unstable against one.", "The values with spin–orbit coupling rest on a further run, with no atom moved and the spins started along c. All the others leave it out. With Pa to Cm we haven't tested the coupling's effect on the formation energy against measurement, and it can differ much between functionals and between programs.", "The hull is built from a list of measured and predicted phases of these elements, in the same method. Most of those were relaxed by a learned potential and then loosely by DFT, which in a few left the potential's cell as it was.", "In our tests the cohesive energies of Th to Cm missed by up to 1 eV per atom.", "A label such as Li1 counts that element's sites, in the structure's order.", "The formation energy is relative to bcc Li, tetragonal Pa and trigonal Se.", "Our list of phases has no other structure of this formula, so none was compared.", "Few compounds of Pa have been made, so a missing competing phase is likelier than usual.", "A partly filled 5f shell has several states in r²SCAN, and a calculation can end in one that is up to 0.1 eV per atom above the lowest, with another gap and another ranking of the magnetic orders.", "The moments on protactinium are the spins alone, without the orbital moment, which opposes the spin and is usually as large or larger. The real moments on protactinium, and their order, may be quite different, or they may vanish.", "Protactinium has no stable isotope, so this crystal is radioactive.", "r²SCAN+rVV10 can give a metal moments that are too large, or that the real one lacks, and can choose the wrong order."], "caution": "Some of these results are doubtful; see the notes after them.", "values": {"formation_energy_eV_per_atom": -1.5, "energy_above_hull_meV_per_atom": 62, "cohesive_energy_eV_per_atom": 4.86, "band_gap_eV": 0.0, "states_at_fermi_level_per_eV_per_atom": 0.27, "unenhanced_sommerfeld_coefficient_mJ_per_K2_per_mol_of_atoms": 0.63, "density_g_per_cm3": 5.85, "volume_Å3_per_atom": 27.28, "magnetic_order": "ferromagnetic", "kind_of_order_is_decided_in_this_method": false, "net_moment_μB_per_formula_unit": 2.0, "formation_energy_with_spin_orbit_eV_per_atom": -1.507, "band_gap_with_spin_orbit_eV": 0.0, "states_at_fermi_level_with_spin_orbit_per_eV_per_atom": 0.65, "dimensions_of_bonding": 3, "is_polar": false, "nearest_neighbours_Å": {"Li–Se": 2.6, "Pa–Se": 2.8}, "neighbours": {"Li1": "6 Se at 2.80 Å [LiSe₆ octahedron]", "Li2": "4 Se (3 at 2.60 and 1 at 2.68 Å) [LiSe₄, with angles of 102 and 116°]", "Pa": "6 Se (4 at 2.80 and 2 at 2.88 Å) [PaSe₆ octahedron, angles 85 to 95°]", "Se1": "1 Li at 2.68 Å and 3 Pa at 2.88 Å", "Se2": "2 Li at 2.60 and 2.80 Å and 2 Pa at 2.80 Å"}, "shortest_distances_of_other_pairs_Å": {"Li–Pa": 3.97}, "lowest_mixture_of_other_formulas": [{"formula": "Li3PaSe4", "space_group": "P2/c", "share_of_atoms": 0.571, "formation_energy_eV_per_atom": -1.506, "structure_is_from": "Alexandria"}, {"formula": "PaSe2", "space_group": "Pnma", "share_of_atoms": 0.429, "formation_energy_eV_per_atom": -1.637, "structure_is_by_analogy": true}], "energy_above_that_mixture_meV_per_atom": 62}, "structure": {"cell": {"a": 8.358, "c": 18.944}, "sites": [["Li", "3a", 0, 0, 0], ["Li", "6c", 0, 0, 0.3914], ["Pa", "9d", 0.5, 0, 0.5], ["Se", "6c", 0, 0, 0.2499], ["Se", "18h", 0.1575, 0.8425, 0.0859]], "relaxed_in": "r²SCAN+rVV10", "before_relaxation": {"source": "a calculated one from the Alexandria database", "space_group": "R-3m", "cell": {"a": 8.392, "c": 19.343}, "sites": [["Li", "3a", 0, 0, 0], ["Li", "6c", 0, 0, 0.3891], ["Pa", "9d", 0.5, 0, 0.5], ["Se", "6c", 0, 0, 0.248], ["Se", "18h", 0.157, 0.843, 0.0871]]}}, "notes_on_the_results": {"notes": ["The states at the Fermi level are averaged over about 0.1 eV. Its bands overlap so little that this average may be what gives it most of them, so they and the Sommerfeld coefficient are only rough.", "Through its 6 Se, Li1 shares edges with 6 Pa, and corners with 6 Li (Li–Se–Li 133°). Through its 4 Se, Li2 shares corners with 3 Li (Li–Se–Li 133°) and 9 Pa. Through its 6 Se, Pa shares edges with 2 Li and 4 Pa, and corners with 6 Li.", "The magnetic order is undecided, since the lowest states are too close to rank with confidence.", "A distortion to a lower symmetry strains the crystal by up to 1.1% and shifts atoms by up to 0.04 Å, which is averaged out in the structure that is given. Before that averaging, 2/3 of Pa has 6 Se (2 at 2.79, 2 at 2.80 and 2 at 2.88 Å) and 1/3 has 6 Se (4 at 2.83 and 2 at 2.90 Å).", "Any gap is under 0.05 eV, as the valence and conduction bands touch or nearly do. They are at most 0.01 eV apart. r²SCAN puts the filled 5f levels of protactinium too high and the empty ones too low, which can close a gap, and then makes its magnetic order unreliable.", "With spin–orbit coupling it has no gap, as the valence and conduction bands, of both spins together, touch. Without it there is none, as they touch. Spin–orbit coupling's change in the states at the Fermi level is so large that it may come from a sharp peak in the density of states, and is then unreliable."]}, "run_times": {"relaxation_and_ground_state": ["The learned potential PET-MAD, first guess at the structure, which DFT may not use (14 atoms): 12 s on 4 vCPUs (AMD EPYC).", "r²SCAN+rVV10 single point, 2 runs (14 atoms): 12 s (108 k-points, light settings) and 36 s (3×3×3 k-mesh, spin-polarised) on 4 vCPUs (Intel Xeon).", "r²SCAN+rVV10 single point, 16 runs (spin-polarised): from 13 s (14 atoms, 108 k-points, light settings) to 3.9 min (28 atoms, 160 k-points) on 16 vCPUs, summing to 17 min.", "r²SCAN+rVV10 relaxation, 4 runs (spin-polarised): from 40 s (14 atoms, 5×5×5 k-mesh, 6 steps) to 9.0 min (28 atoms, 160 k-points, 4 steps) on 16 vCPUs (Intel Xeon), summing to 19 min.", "r²SCAN+rVV10 single point with band energies, 5 runs (14 atoms, 252 k-points, spin-polarised): from 1.7 min (bands at 31 k-points) to 3.4 min (bands at 188 k-points) on 16 vCPUs (Intel Xeon), summing to 13 min.", "r²SCAN+rVV10 single point with density of states (14 atoms, 48 k-points, 384-point k-mesh for the density of states, spin-polarised): 7.5 min on 16 vCPUs (Intel Xeon).", "r²SCAN+rVV10+SOC single point with density of states (14 atoms, 48 k-points, 384-point k-mesh for the density of states): 3.6 min on 16 vCPUs (Intel Xeon).", "r²SCAN+rVV10+SOC single point with band energies (14 atoms, 48 k-points, bands at 17 k-points): 60 s on 16 vCPUs (Intel Xeon).", "Together these used 16 vCPU-hours."]}}